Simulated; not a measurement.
{"formula": "EuP6N12H4", "space_group": "Fmm2", "property": "band gap", "method": {"name": "HSE06, without phonons or spin–orbit coupling", "program": "our DFT code", "known_error": "In our tests on three rock-salt chalcogenides of divalent europium, HSE06's gap was 1 to 1.5 eV narrower than the measured one, and we have no test on its other compounds."}, "notes": ["The least direct gap is taken within one spin.", "With divalent europium this gap depends on the code: VASP's is usually about 0.3 eV narrower than our DFT code's.", "HSE06 with spin–orbit coupling isn't set up here for magnets.", "Coordinates of k are in the reciprocal axes of the conventional cell.", "The remaining notes are on the crystal's structure and ground state.", "r²SCAN can make the volume of a compound of divalent Eu 5% too small.", "r²SCAN puts europium's filled 4f states too high, so the real gap may be much wider than r²SCAN's.", "r²SCAN can choose the wrong magnetic order, or give one to a crystal that really has none."], "caution": "The crystal's structure or ground state is in some doubt; see the notes after the results.", "values": {"band_gap_eV": 2.99, "gap_type": "between opposite spins", "valence_top_at": "Γ", "conduction_bottom_at": "zone-boundary point k = (0, 1, 0)", "least_direct_gap_eV": 3.01, "least_direct_gap_at": "zone-boundary point k = (0, 1, 0)", "band_gap_with_spin_orbit_eV": null}, "structure": {"cell": {"a": 8.69, "b": 22.871, "c": 4.94}, "sites": [["Eu", "4a", 0, 0, 0.0049], ["P", "8c", 0, 0.2143, 0.4459], ["P", "16e", 0.1634, 0.0973, 0.4945], ["N", "8c", 0, 0.0715, 0.5856], ["N", "8c", 0, 0.2283, 0.1267], ["N", "16e", 0.1483, 0.1711, 0.5212], ["N", "16e", 0.1985, 0.0774, 0.1877], ["H", "16e", 0.247, 0.1911, 0.0089]], "relaxed_in": "r²SCAN", "starting_structure": "a guess, made by putting other elements into another crystal's structure, and relaxing or resizing it with learned potentials"}, "ground_state": {"method": "r²SCAN", "program": "our DFT code", "energy_above_hull_meV_per_atom": 0, "band_gap_eV": 0.95, "magnetic_order": "ferromagnetic", "kind_of_order_is_decided_in_this_method": false}, "notes_on_the_results": {"notes": ["The valence top is in the majority spin, and the conduction bottom in the other.", "At their nearest, the two edges' k-points lie 0.27 Å⁻¹ apart.", "The remaining notes are on the crystal's structure and ground state.", "The magnetic order is undecided, since the lowest states are too close to rank with confidence."]}, "run_times": {"this_property": ["Our DFT code, HSE06 single point with band energies (23 atoms, 50 k-points, bands at 4 k-points, spin-polarised): 81 s on 16 vCPUs (Intel Xeon)."]}}